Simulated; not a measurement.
{"formula": "Ba3Fe2RhO9", "space_group": "P-3m1", "property": "magnetic ground state among collinear orders", "method": {"name": "r²SCAN+U (U = 2.5 eV on Fe)", "program": "dft", "known_error": "On oxides and halides with a U in our tests, it told rightly whether a magnet has a net moment or is an antiferromagnet in 158 of 184, missed measured ordered moments by 0.3 μB on average, and gave an order to 10 of 11 that really have none. Its competing phases and elements may have used any of our builds. Put on one zero, their energies agreed within 0.13 meV per atom in nine of ten, but about one magnetic run in fifty ended in another state."}, "notes": ["The moments are spins alone, and a site's is that within a sphere whose radius is about 0.4 of its atom's shortest bond. That holds only a third to three quarters of a 4d or 5d ion's spin.", "A label such as O2 counts that element's sites, in the structure's order."], "caution": "Some of these results are doubtful; see the notes after them.", "values": {"magnetic_order": "antiferromagnetic", "kind_of_order_is_decided_in_this_method": true, "net_moment_μB_per_formula_unit": 0.0, "site_moments_μB": {"Fe": [3.82, -3.82], "Rh": [1.26, -1.26], "O2": [0.26, -0.26]}, "list_of_orders": [{"order": "the ground state's order (spins opposed in all of the Fe–Fe pairs at 3.93 Å and none of the Fe–Rh pairs at 4.05 Å)", "energy_meV_per_magnetic_atom": -78}, {"order": "spins opposed in all of the Fe–Fe pairs at 3.93 Å and half of the Fe–Rh pairs at 4.05 Å", "energy_meV_per_magnetic_atom": -69}, {"order": "spins opposed in 2/3 of the Fe–Fe pairs at 3.93 Å and 1/3 of the Fe–Rh pairs at 4.05 Å", "energy_meV_per_magnetic_atom": -35}, {"order": "spins opposed in all of the Fe–Fe pairs at 3.93 Å and all of the Fe–Rh pairs at 4.05 Å", "energy_meV_per_magnetic_atom": -23}, {"order": "parallel spins", "energy_meV_per_magnetic_atom": 0}, {"order": "Fe opposed to Rh (spins opposed in none of the Fe–Fe pairs at 3.93 Å and all of the Fe–Rh pairs at 4.05 Å) (0.9 μB on Rh)", "energy_meV_per_magnetic_atom": 37}]}, "structure": {"cell": {"a": 5.693, "c": 6.982}, "sites": [["Ba", "1a", 0, 0, 0], ["Ba", "2d", "1/3", "2/3", 0.3359], ["Fe", "2d", "1/3", "2/3", 0.8543], ["Rh", "1b", 0, 0, 0.5], ["O", "3e", 0.5, 0, 0], ["O", "6i", 0.1618, 0.8382, 0.6605]], "relaxed_in": "r²SCAN+U (U = 2.5 eV on Fe)", "starting_structure": "a calculated one from the Alexandria database"}, "ground_state": {"method": "r²SCAN+U", "program": "dft", "energy_above_hull_meV_per_atom": 15}, "notes_on_the_results": {"notes": ["By their coarse meshes of k-points, the list's energies can be several meV off.", "The crystal lies 15 meV per atom above another structure of this formula, one built by analogy with a form of Ba₃Fe₂TiO₉, in space group P6_3mc.", "Spins are opposed in all of the Fe–Fe pairs at 3.87 Å and in none of the Fe–Rh pairs at 4.11 Å. The spins form (001) layers 2.0 to 2.5 Å apart, three up and three down. The pairs that O bridges at over 140° are Fe–O–Fe at 3.87 Å (180°), all opposed; and Fe–O–Rh at 4.11 Å (176°), all parallel.", "This is the lowest state found from 15 collinear starts. The list's distances and energies, per Fe or Rh atom, are from rougher runs with fewer k-points, on the structure relaxed from parallel spins. With the two compared states relaxed and with the full k-points, this state lies 128 meV per Fe or Rh atom below parallel spins. The list leaves out further states, from −24 up.", "The electrons with a U may settle in several states, and this is the lowest that a search found in this cell.", "The crystal has moments on Rh, which has no U, and in our tests on such compounds the gap in r²SCAN+U was typically a third of HSE06's.", "The ground state leaves out spin–orbit coupling, which is strong on Rh, and can change or remove the moments, and with them the order and any gap."]}}